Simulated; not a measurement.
{"formula": "Ta3W", "space_group": "Fm-3m", "property": "plasma frequency and Fermi velocity", "method": {"name": "r²SCAN", "program": "The DFT code and BoltzTraP2 26.3.1", "known_error": "In our tests on 28 metals, its plasma frequencies missed the measured ones by 13% in the median and were mostly too high, most of all in the magnets Fe and FeSn, at 1.7 and 2.6 times the measured."}, "notes": ["BoltzTraP2 interpolated the bands from 104 irreducible k-points. The sums over the Fermi surface are at 300 K, without spin–orbit coupling. The plasma frequency is Drude's, unscreened. All electrons are taken to have one mean free path λ, which isn't calculated. Correlations that make electrons heavier are left out."], "caution": "The crystal's structure or ground state is in some doubt; see the notes after the results.", "structure": {"cell": {"a": 6.526}, "sites": [["Ta", "4a", 0, 0, 0], ["Ta", "8c", 0.25, 0.25, 0.25], ["W", "4b", 0.5, 0.5, 0.5]], "relaxed_in": "r²SCAN", "starting_structure": "an ordered model of a disordered alloy, made by putting other elements into a structure from the Materials Project or the Crystallography Open Database and relaxing it with the learned potential PET-OMat"}, "values": {"plasma_frequency_eV": 8.36, "rms_fermi_velocity_1e5_m_per_s": 6.93, "resistivity_times_mean_free_path_1e-16_ohm_m2": 5.09}, "ground_state": {"method": "r²SCAN", "program": "dft", "energy_above_hull_meV_per_atom": 24, "magnetic_order": "none"}, "notes_on_the_results": {"notes": ["The remaining notes are on the crystal's structure and ground state.", "The crystal lies 24 meV per atom above another structure of this formula, one from Alexandria in space group Immm."]}, "run_times": {"this_property": ["r²SCAN single point with band energies, 3 runs (4 atoms, 9×9×9 k-mesh): from 4 s (bands at 45 k-points) to 7 s (bands at 320 k-points) on 4 vCPUs (AMD EPYC), summing to 15 s.", "BoltzTraP2, band interpolation and Boltzmann transport, 2 runs (4 atoms, 5 bands): 12 s (104 irreducible k-points) and 13 s (45 irreducible k-points) on 4 vCPUs (AMD EPYC).", "Together these used 2.7 vCPU-minutes."]}}